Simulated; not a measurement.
{"formula": "InSb2S4F", "space_group": "C2/m", "property": "band gap under pressure", "method": {"name": "r²SCAN+rVV10, from cells of slightly less and more volume with the shape and atoms relaxed, at 0 K", "program": "dft", "known_error": "In our tests of r²SCAN on nine mostly stiff crystals without moments, the gap's dE/d ln V was on average 1.0 eV from the measured one and its dE/dP 7 meV per GPa, though a soft crystal's error per GPa can be many times that."}, "notes": ["Its molecules, chains or layers are only weakly bound to one another, so the modulus, and any slope per GPa, is rough.", "The slopes leave out spin–orbit coupling, which can change them.", "The remaining notes are on the crystal's structure and ground state.", "The gap in r²SCAN+rVV10 is typically 20 to 30% too narrow, by our tests."], "caution": "Some of these results are doubtful; see the notes after them.", "values": {"gap_slope_with_pressure_meV_per_GPa": -93.1, "gap_slope_with_log_volume_eV": 2.3, "least_direct_gap_slope_with_log_volume_eV": null, "hydrostatic_bulk_modulus_GPa": 24.7}, "structure": {"cell": {"a": 19.84, "b": 3.77, "c": 10.92, "beta": 116.94}, "sites": [["In", "4i", 0.164, 0, 0.4598], ["Sb", "4i", 0.1982, 0, 0.0963], ["Sb", "4i", 0.4464, 0, 0.2446], ["S", "4i", 0.0355, 0, 0.2483], ["S", "4i", 0.1844, 0, 0.855], ["S", "4i", 0.2921, 0, 0.6605], ["S", "4i", 0.4075, 0, 0.9952], ["F", "4i", 0.3712, 0, 0.4718]], "relaxed_in": "r²SCAN+rVV10", "starting_structure": "a calculated one from the Open Quantum Materials Database"}, "ground_state": {"method": "r²SCAN+rVV10", "program": "dft", "energy_above_hull_meV_per_atom": 52, "band_gap_eV": 1.45, "band_gap_with_spin_orbit_eV": 1.41, "magnetic_order": "none"}, "notes_on_the_results": {"notes": ["With 2% less and more volume (steps of 0.02 in ln V), and the shape and atoms relaxed, the pressure changes by +0.59 and −0.40 GPa, which is a bulk modulus of 24.7 GPa. Each 1% of volume changes a by 0.30%, b by 0.08% and c by 0.72%, and the angles too.", "The r²SCAN+rVV10 gap changes by −43 meV when squeezed and by +49 meV when stretched, so dE/d ln V is 2.30 eV and dE/dP is −93.1 meV per GPa.", "The least direct gap changes by −45 meV when squeezed and by +54 meV when stretched. Those make no single slope. The squeezed side alone gives a dE/d ln V of 2.23 eV and the stretched side 2.72, and neither counts as a result."]}, "run_times": {"this_property": ["r²SCAN+rVV10 relaxation in a fixed cell, 9 runs (16 atoms, 120 k-points): from 20 s (4 steps) to 37 s (7 steps) on 16 vCPUs (AMD EPYC), summing to 4.3 min.", "r²SCAN+rVV10 single point with band energies, 3 runs (16 atoms): from 6 s (36 k-points, bands at 41 k-points) to 10 s (24 k-points, bands at 41 k-points) on 16 vCPUs, summing to 25 s.", "Together these used 76 vCPU-minutes."]}}